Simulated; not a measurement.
{"formula": "Ni2TeSe", "space_group": "Cm", "property": "relaxed structure and formation energy", "method": {"name": "r²SCAN", "program": "dft", "known_error": "On compounds other than oxides and halides in our tests, it missed measured formation enthalpies by 0.06 eV per atom and volumes by 1.6% on average. Its competing phases and elements may have used any of our builds. Put on one zero, their energies agreed within 0.13 meV per atom in nine of ten, but about one magnetic run in fifty ended in another state."}, "notes": ["A learned potential took the relaxation's first steps, and DFT finished it. No distortion of lower symmetry was looked for, except any that an order of spins or orbitals brings, so the crystal may be unstable against one.", "The values with spin–orbit coupling rest on a further run, with no atom moved. All the others leave it out.", "The hull is built from a list of measured and predicted phases of these elements, in the same method. Most of those were relaxed by a learned potential and then loosely by DFT, which in a few left the potential's cell as it was.", "In our tests the cohesive energies of 22 transition metals missed by 0.4 eV per atom on average, and a compound carries its elements' errors in proportion.", "The states at the Fermi level are averaged over about 0.1 eV.", "A label such as Ni1 counts that element's sites, in the structure's order.", "The formation energy is relative to ferromagnetic fcc Ni, trigonal Te and trigonal Se.", "Our list of phases has no other structure of this formula, so none was compared."], "values": {"formation_energy_eV_per_atom": -0.199, "energy_above_hull_meV_per_atom": 74, "cohesive_energy_eV_per_atom": 3.73, "band_gap_eV": 0.0, "states_at_fermi_level_per_eV_per_atom": 0.61, "unenhanced_sommerfeld_coefficient_mJ_per_K2_per_mol_of_atoms": 1.44, "density_g_per_cm3": 6.67, "volume_Å3_per_atom": 20.17, "magnetic_order": "none", "formation_energy_with_spin_orbit_eV_per_atom": -0.195, "band_gap_with_spin_orbit_eV": 0.0, "states_at_fermi_level_with_spin_orbit_per_eV_per_atom": 0.62, "dimensions_of_bonding": 3, "is_polar": true, "nearest_neighbours_Å": {"Ni–Se": 2.26, "Ni–Te": 2.44}, "neighbours": {"Ni1": "2 Se at 2.35 and 2.49 Å, 3 Ni (2 at 2.49 and 1 at 2.60 Å) and 2 Te at 2.52 Å [NiSe₂Te₂, with angles of 95, 97, 105 and 160°]", "Ni2": "1 Se at 2.27 Å, 3 Te (2 at 2.44 and 1 at 2.45 Å) and 1 Ni at 2.60 Å [NiSeTe₃ tetrahedron, angles 101 to 115°]", "Ni3": "2 Se at 2.28 Å, 2 Te at 2.45 and 2.52 Å and 2 Ni at 2.49 Å [NiSe₂Te₂ tetrahedron, angles 102 to 123°]", "Ni4": "3 Se (1 at 2.26 and 2 at 2.31 Å) and 1 Te at 2.44 Å [NiSe₃Te, with angles of 99, 104, 113 and 120°]", "Te1": "4 Ni (1 at 2.45 and 3 at 2.52 Å)", "Te2": "4 Ni (3 at 2.44 and 1 at 2.45 Å)", "Se1 and Se2": "4 Ni at 2.26 to 2.49 Å"}, "lowest_mixture_of_other_formulas": [{"formula": "Ni3Te4", "space_group": "Fd-3m", "share_of_atoms": 0.438, "formation_energy_eV_per_atom": -0.221, "structure_is_by_analogy": true}, {"formula": "Ni3Se2", "space_group": "R32", "share_of_atoms": 0.312, "formation_energy_eV_per_atom": -0.289, "structure_is_from": "the Materials Project"}, {"formula": "NiSe", "space_group": "P6_3/mmc", "share_of_atoms": 0.25, "formation_energy_eV_per_atom": -0.348, "structure_is_from": "the Materials Project"}], "energy_above_that_mixture_meV_per_atom": 74}, "structure": {"cell": {"a": 12.769, "b": 4.002, "c": 6.601, "beta": 106.96}, "sites": [["Ni", "2a", 0, 0, 0], ["Ni", "2a", 0.206, 0, 0.0172], ["Ni", "2a", 0.4639, 0, 0.7662], ["Ni", "2a", 0.714, 0, 0.4716], ["Te", "2a", 0.4064, 0, 0.1003], ["Te", "2a", 0.6597, 0, 0.7965], ["Se", "2a", 0.1481, 0, 0.311], ["Se", "2a", 0.8978, 0, 0.6167]], "relaxed_in": "r²SCAN", "before_relaxation": {"source": "a calculated one from the Alexandria database", "space_group": "Cm", "cell": {"a": 12.825, "b": 4.043, "c": 6.634, "beta": 106.65}, "sites": [["Ni", "2a", 0, 0, 0], ["Ni", "2a", 0.2075, 0, 0.0274], ["Ni", "2a", 0.4614, 0, 0.7632], ["Ni", "2a", 0.7112, 0, 0.4751], ["Te", "2a", 0.407, 0, 0.1019], ["Te", "2a", 0.6597, 0, 0.8064], ["Se", "2a", 0.145, 0, 0.3176], ["Se", "2a", 0.8962, 0, 0.6141]]}}, "notes_on_the_results": {"notes": ["Through their 2 Te and 2 Se, Ni1 and Ni3 each share edges with 2 Ni, and corners with 8 Ni (Ni–Se/Te–Ni 68 to 127°). Through its 3 Te and 1 Se, Ni2 shares corners with 12 Ni (Ni–Se/Te–Ni 68 to 119°). Through its 1 Te and 3 Se, Ni4 shares corners with 12 Ni (Ni–Se/Te–Ni 103 to 127°).", "No lower state came from starting with parallel or opposed spins."]}, "run_times": {"relaxation_and_ground_state": ["The learned potential PET-OMat, first guess at the structure, which DFT may not use (8 atoms): 9 s on 4 vCPUs (AMD EPYC).", "r²SCAN single point, 15 runs (8 atoms): from 13 s (240 k-points, light settings) to 42 s (225 k-points, spin-polarised, light settings) on 4 vCPUs (AMD EPYC), summing to 8.0 min.", "r²SCAN single point, 5 runs: from 17 s (8 atoms, 576 k-points) to 61 s (16 atoms, 144 k-points, spin-polarised, light settings) on 16 vCPUs (AMD EPYC), summing to 3.1 min.", "r²SCAN relaxation (8 atoms, 240 k-points, 7 steps): 22 s on 16 vCPUs (AMD EPYC).", "r²SCAN single point with band energies (8 atoms, 288 k-points, bands at 404 k-points): 30 s on 16 vCPUs (AMD EPYC).", "r²SCAN single point with density of states (8 atoms, 135 k-points, 1,080-point k-mesh for the density of states): 18 s on 16 vCPUs (AMD EPYC).", "r²SCAN+SOC single point with density of states (8 atoms, 135 k-points, 1,080-point k-mesh for the density of states): 55 s on 16 vCPUs (AMD EPYC).", "Together these used 1.9 vCPU-hours."]}}